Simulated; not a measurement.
{"formula": "MgAu5As", "space_group": "P4/mmm", "property": "electric field gradients and quadrupole couplings", "method": {"name": "r²SCAN", "program": "dft", "known_error": "These runs use's own PAW data, which differ from the ground state's."}, "notes": ["The gradients are for atoms at rest. Vzz is the tensor's principal value of largest size. A coupling is the size of eQVzz/h, for the isotope's tabulated quadrupole moment Q (Stone, IAEA, INDC(NDS)-0833, 2021). A site's number counts its element's sites in the structure's order.", "Spin–orbit coupling is left out, which can move the gradients at and beside Au. In our tests it moved some heavy elements' by next to nothing, and Bi's in Bi₂Se₃ by over half."], "caution": "Some of these results are doubtful; see the notes after them.", "structure": {"cell": {"a": 4.154, "c": 7.537}, "sites": [["Mg", "1a", 0, 0, 0], ["Au", "1c", 0.5, 0.5, 0], ["Au", "4i", 0, 0.5, 0.2642], ["As", "1d", 0.5, 0.5, 0.5]], "relaxed_in": "r²SCAN", "starting_structure": "a calculated one from the Alexandria database"}, "values": {"sites": {"Mg": {"Vzz_1e21_V_per_m2": -0.19, "asymmetry": 0.0, "isotope": "25Mg", "quadrupole_coupling_size_MHz": 0.927, "highest_NQR_line_MHz": 0.278}, "Au1": {"Vzz_1e21_V_per_m2": -5.22, "asymmetry": 0.0, "Vzz_axis": "along c", "isotope": "197Au", "quadrupole_coupling_size_MHz": 69.0, "highest_NQR_line_MHz": 34.5}, "Au2": {"Vzz_1e21_V_per_m2": -8.36, "asymmetry": 0.6, "Vzz_axis": "at right angles to c", "isotope": "197Au", "quadrupole_coupling_size_MHz": 111, "highest_NQR_line_MHz": 58.5}, "As": {"Vzz_1e21_V_per_m2": 10.5, "asymmetry": 0.0, "isotope": "75As", "quadrupole_coupling_size_MHz": 79.1, "highest_NQR_line_MHz": 39.5}}}, "ground_state": {"method": "r²SCAN", "program": "dft", "energy_above_hull_meV_per_atom": 115, "magnetic_order": "none"}, "notes_on_the_results": {"notes": ["At Au1, a coarser mesh of k-points changes the gradient by 5%.", "At Au2, a coarser mesh of k-points changes the gradient by 5%.", "By Löwdin's projections in the DFT code, Au1's d orbitals hold 9.76 electrons, and dxy + dx²−y² − (dxz + dyz)/2 − dz² is +0.02, with z along the axis of Vzz; Au2's d orbitals hold 9.73 electrons, and dxy + dx²−y² − (dxz + dyz)/2 − dz² is +0.05, with z along the axis of Vzz. These counts move charge from anions to cations, so they compare only between sites with like neighbours, and to about 0.03 electron. A positive imbalance makes Vzz more positive, but uneven p orbitals, which aren't counted, often outweigh it.", "The gradient at Au1 and Au2 is less sure than the known error says. Those of linear gold(I) were 11 to 38% too small, and those of square-planar gold(III) up to 1.9 mm/s off, most of all where the measured one is near zero.", "At Mg and As, a coarser mesh of k-points may change the gradient by up to a quarter, or by 0.04 × 10²¹ V/m² where it is small."]}, "run_times": {"this_property": ["r²SCAN single point with electric field gradients (7 atoms, 3,072 k-points): 2.6 min on 4 vCPUs (Intel Xeon).", "r²SCAN single point with electric field gradients on a coarser k-mesh as a check (7 atoms, 1,440 k-points): 52 s on 4 vCPUs (Intel Xeon).", "r²SCAN single point (7 atoms, 648 k-points): 21 s on 4 vCPUs (AMD EPYC).", "Together these used 15 vCPU-minutes."]}}